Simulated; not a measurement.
{"what": "The passage of one Ti atom through monolayer h-BN with a single B vacancy, at 2% biaxial tension.", "series": ["Metals through monolayer h-BN with a single B vacancy, at 2% biaxial tension (the metal changes)", "Ti through monolayer h-BN with a single B vacancy, under biaxial tension (the strain changes)"], "method": "Plane-wave PAW DFT in our DFT code, with a smooth cutoff about 510 eV, Gaussian smearing of 0.01 eV, a dipole correction and a search for lower electronic states at each minimum and top. Structures, and every value that names no other method, are from r²SCAN+rVV10 on Γ alone, at its own lattice constant. The values of HSE06+rVV10, rev-vdW-DF2, RPBE are single points at those structures, and not their own minima or saddles. HSE06's rVV10 has our DFT code's own fitted damping. RPBE has no dispersion. The periodic cell is neutral, with one guest, and the sheet free-standing, with no substrate, metal film or field. Energies are static, with no zero-point or thermal terms, and with collinear spin and no spin–orbit coupling.", "search": "The learned potential PET-MAD-S 1.6 proposed the structures: it dropped the atom on up to ten spots of each face (or of one, where they're alike) and put it at 16 random places in the sheet, all within 2.3 Å of the defect's middle, and relaxed 7 ways through, of which 1 had its minima relaxed in DFT. The minima and tops given here were then relaxed in r²SCAN+rVV10, with every atom free and the cell fixed, the tops by a climbing elastic band. The atom was also dropped into the widest channel in r²SCAN+rVV10 itself. The path is the lowest over all those hops, which may be joined through copies by symmetry. Hops that looked far lower than the highest weren't climbed. No path was tried on which the atom stays behind in place of one of the sheet's, so a lower route may exist.", "lab_check": "The barriers are unchecked, as we found no measured one for a metal's passage through a known opening. Against related measurements, mostly on supported sheets or bulk crystals, r²SCAN+rVV10 missed two of our marks. Taking a top under the free atom's energy plus 0.3 eV as passable, it gave 4 of 5 reported outcomes (3 of them inferred with DFT's help), but not the only one that was blocked, Au at bilayer silica. For K on graphene it gave a binding 46% (0.46 eV) stronger, and a height just over 7% lower, than those on graphite, against marks of 25% and 7%. It met our marks on 6 bond lengths in graphene's holes (1.2% off on average; 4 are EXAFS fits of N-doped carbon powders) and on adatoms' sites and magnetism (5 of 6 right, but not Co's site).", "known_errors": "The search can miss a lower path or minimum. A second one, with other random starts and twice the effort, moved 5 of 58 random cases' barriers by over 0.1 eV: one down by 0.4 eV (53%), and four up by 8 to 14%. Another learned potential led DFT to a barrier over 0.1 eV lower in 2 of 27 (by 4 to 5%), and to such a deeper minimum in 1 of 28 (by 7% of its binding). Cells about twice as large moved 10 barriers by 0.05 eV on average (1.5% of their mean, but 45% of the smallest), and their binding energies by up to 7%, though the cases that depend most on the k-mesh weren't among them. In 4 cases VASP, on the same structures, differed by up to 0.02 eV in the barrier (at most 8%) and up to 0.13 eV in the binding energy (29% of that one).", "definitions": "A minimum counts if the guest has pulled none of the sheet's atoms from its place and lies within 3.1 Å of the defect's axis, or else only where no other was found. A landing is the lowest such one that an atom dropped from that side relaxed into, which can lie within the sheet, or at which the proposed paths stopped at over 0.5 Å from the middle on that side, if the way from there has the same top. A barrier is the path's top over that landing, so it leaves out the energy to get away again afterwards. The binding energy is the free atom's and the empty sheet's, less that of the deepest minimum that counts, which needn't lie on the path. A height is over the sheet's middle plane, as that lies about the atom. The solid metal is hcp Ti.", "empty_sheet": {"cell": "N36B35", "unstrained_lattice_constant_A": 2.499, "faces_are_alike": true, "widest_straight_channel_radius_to_the_nuclei_A": 1.67, "buckling_A": 0.0, "cell_moment_muB": {"r²SCAN+rVV10": 1.0, "HSE06+rVV10": 1.0, "rev-vdW-DF2": 1.0, "RPBE": 1.0}, "highest_filled_and_lowest_empty_level_from_the_upper_vacuum_eV": {"r²SCAN+rVV10": [-6.12, -4.8], "HSE06+rVV10": [-6.67, -4.45]}, "about": "This is the lowest form that was found from starts near the plain cut. One whose atoms have hopped to other sites could be lower.", "largest_move_as_the_opening_relaxed_A": 0.23}, "free_atom_moment_muB": {"r²SCAN+rVV10": 4.0, "HSE06+rVV10": 2.0, "rev-vdW-DF2": 3.47, "RPBE": 3.67}, "outcome": "In r²SCAN+rVV10 the opening holds the atom 10.6 eV more tightly than the perfect sheet does, so getting away costs more than passing.", "energies": {"barrier_from_above_eV": {"r²SCAN+rVV10": 1.04, "HSE06+rVV10": 0.97, "rev-vdW-DF2": 1.07, "RPBE": 1.13}, "binding_energy_eV": {"r²SCAN+rVV10": 11.56, "HSE06+rVV10": 11.68, "rev-vdW-DF2": 11.96, "RPBE": 11.04}, "top_over_the_free_atom_eV": {"r²SCAN+rVV10": -10.52, "HSE06+rVV10": -10.72, "rev-vdW-DF2": -10.89, "RPBE": -9.91}, "deepest_minimum_over_the_solid_metal_eV": {"r²SCAN+rVV10": -6.69}, "top_over_the_solid_metal_eV": {"r²SCAN+rVV10": -5.65}, "deepest_minimum_over_an_adatom_on_the_perfect_sheet_eV": {"r²SCAN+rVV10": -10.63, "HSE06+rVV10": -10.89, "rev-vdW-DF2": -10.95, "RPBE": -10.57}, "top_over_an_adatom_on_the_perfect_sheet_eV": {"r²SCAN+rVV10": -9.59, "HSE06+rVV10": -9.92, "rev-vdW-DF2": -9.87, "RPBE": -9.44}}, "agreement": {"barrier_from_above": "The 4 functionals span 0.16 eV (15% of r²SCAN+rVV10's value), and agree on the sign.", "binding_energy": "The 4 functionals span 0.92 eV (8% of r²SCAN+rVV10's value), and agree on the sign.", "top_over_the_free_atom": "The 4 functionals span 0.98 eV (9% of r²SCAN+rVV10's value), and agree on the sign."}, "rates": {"about": "log₁₀ of the passages a second of an atom at the upper landing, by Arrhenius's law with an assumed, and not calculated, attempt frequency of 10¹³ per second. It leaves out getting away on the far side, and the atom's leaving by easier ways.", "at_100_C": {"r²SCAN+rVV10": -1.0, "HSE06+rVV10": -0.1, "rev-vdW-DF2": -1.5, "RPBE": -2.3, "spread_in_decades": 2.2}, "at_400_C": {"r²SCAN+rVV10": 5.2, "HSE06+rVV10": 5.7, "rev-vdW-DF2": 5.0, "RPBE": 4.5, "spread_in_decades": 1.2}}, "landing_from_above": {"height_A": 0.96, "nearest_neighbours_A": {"N": [1.86, 1.86, 1.86]}, "guest_hirshfeld_moment_muB": 0.95, "guest_bader_charge_e": 1.58, "largest_move_of_a_sheet_atom_A": 0.28, "cell_moment_muB": {"r²SCAN+rVV10": 1.0, "HSE06+rVV10": 1.0, "rev-vdW-DF2": 1.0, "RPBE": 1.0}, "highest_filled_and_lowest_empty_level_from_the_upper_vacuum_eV": {"r²SCAN+rVV10": [-3.76, -2.33], "HSE06+rVV10": [-4.42, -1.58]}}, "top_of_the_path": {"height_A": -0.05, "nearest_neighbours_A": {"N": [1.82, 1.82, 1.83]}, "guest_hirshfeld_moment_muB": 0.88, "guest_bader_charge_e": 1.68, "largest_move_of_a_sheet_atom_A": 0.49, "cell_moment_muB": {"r²SCAN+rVV10": 1.0, "HSE06+rVV10": 1.0, "rev-vdW-DF2": 1.0, "RPBE": 1.0}, "highest_filled_and_lowest_empty_level_from_the_upper_vacuum_eV": {"r²SCAN+rVV10": [-4.14, -2.03], "HSE06+rVV10": [-4.82, -1.8]}, "energy_of_bending_the_sheet_alone_eV": 0.83}, "path": {"about": "From above to below, in r²SCAN+rVV10. Energies count from the landing from above, and the images' include the smearing's entropy.", "steps": [{"minimum_eV": 0.0, "height_A": 0.96, "nearest_neighbours_A": {"N": [1.86, 1.86, 1.86]}}, {"hop": "climbed", "top_eV": 1.04, "images_height_A": [0.96, 0.79, -0.05, -0.81, -0.96], "images_eV": [0.0, 0.17, 1.04, 0.15, 0.0], "images_cell_moment_muB": [1.0, 1.0, 1.0, 1.0, 1.0]}, {"minimum_eV": 0.0, "height_A": -0.96, "nearest_neighbours_A": {"N": [1.86, 1.86, 1.86]}}], "crosses_this_far_from_the_axis_A": 0.0}, "structures": {"about": "Cartesian positions in Å, from r²SCAN+rVV10, of the guest and of 24 of the sheet's atoms about its way.", "cell": [[15.296, 0.0, 0.0], [-7.648, 13.247, 0.0], [0.0, 0.0, 14.0]], "empty": ["N 1.46 -0.86 0.00", "B -1.32 2.24 0.00", "N -0.01 1.70 0.00", "N -1.29 3.72 0.00", "B 1.28 -2.26 0.00", "N 2.58 -2.98 0.00", "B 2.58 0.01 0.00", "N 3.86 -0.75 0.00", "B 1.30 2.23 0.00", "N 2.56 1.48 0.00", "B 0.00 4.44 0.00", "N 1.28 3.71 0.00", "B 3.84 -2.22 0.00", "B 3.83 2.21 0.00", "N -3.85 -0.74 0.00", "B -3.83 -2.21 0.00", "N -2.57 -2.96 0.00", "B -2.58 0.03 0.00", "N -1.45 -0.84 0.00", "B -3.84 2.22 0.00", "N -2.57 1.49 0.00", "B 0.00 -4.44 0.00", "B -1.27 -2.25 0.00", "N 0.00 -2.97 0.00"], "landing_from_above": ["Ti 0.00 0.00 1.10", "N 1.44 -0.83 0.27", "B -1.30 2.28 0.11", "N 0.00 1.67 0.28", "N -1.29 3.73 -0.01", "B 1.32 -2.26 0.11", "N 2.58 -2.98 -0.01", "B 2.62 -0.02 0.11", "N 3.88 -0.74 -0.01", "B 1.30 2.28 0.11", "N 2.56 1.48 0.10", "B 0.00 4.44 -0.02", "N 1.29 3.73 -0.01", "B 3.85 -2.22 -0.02", "B 3.83 2.21 0.02", "N -3.88 -0.74 -0.01", "B -3.85 -2.22 -0.02", "N -2.58 -2.99 -0.01", "B -2.62 -0.02 0.11", "N -1.44 -0.83 0.27", "B -3.83 2.21 0.02", "N -2.56 1.48 0.10", "B 0.00 -4.43 0.02", "B -1.32 -2.26 0.11", "N 0.00 -2.95 0.09"], "top_of_the_path": ["Ti 0.00 0.02 -0.14", "N 1.56 -0.87 -0.47", "B -1.30 2.31 0.19", "N 0.00 1.75 0.47", "N -1.30 3.75 0.07", "B 1.36 -2.28 -0.28", "N 2.60 -3.00 -0.08", "B 2.67 -0.03 -0.13", "N 3.91 -0.75 0.01", "B 1.30 2.31 0.19", "N 2.55 1.47 0.04", "B 0.00 4.46 0.07", "N 1.30 3.75 0.07", "B 3.86 -2.23 -0.02", "B 3.83 2.21 0.04", "N -3.91 -0.75 0.01", "B -3.86 -2.23 -0.02", "N -2.60 -3.00 -0.08", "B -2.67 -0.03 -0.13", "N -1.55 -0.87 -0.47", "B -3.83 2.21 0.04", "N -2.55 1.47 0.04", "B 0.00 -4.42 -0.12", "B -1.36 -2.28 -0.28", "N 0.00 -2.95 -0.27"]}, "run_times": ["relaxation with r²SCAN+rVV10 in our DFT code (2 atoms): 4 s on 8 vCPUs (AMD EPYC).", "starting structures, relaxed by the learned potential PET-MAD-S 1.6 (71 atoms): 70 s on 4 vCPUs (AMD EPYC).", "r²SCAN+rVV10 relaxations in our DFT code, with searches for lower electronic states, 17 runs (71 to 72 atoms): 91 to 482 s each on 16 vCPUs (AMD EPYC, AMD EPYC 9755, Intel Xeon).", "a search for resting places and paths, by the learned potential PET-MAD-S 1.6 (72 atoms): 246 s on 8 vCPUs (Intel Xeon).", "r²SCAN+rVV10 climbing elastic band in our DFT code, with a search for lower electronic states at its top, 2 runs (72 atoms): 323 to 1,316 s each on 16 vCPUs (AMD EPYC, Intel Xeon).", "single points in our DFT code, with searches for lower electronic states, by r²SCAN+rVV10, rev-vdW-DF2, RPBE, 4 runs (1 to 72 atoms): 129 to 863 s each on 16 vCPUs (AMD EPYC, Intel Xeon).", "HSE06+rVV10 single point in our DFT code, started from r²SCAN+rVV10's, with searches for lower electronic states, 3 runs (1 to 72 atoms): 17 to 19 s each on one H100.", "single points in our DFT code, with searches for lower electronic states, by r²SCAN+rVV10 (71 atoms): 102 s on 16 vCPUs (Intel Xeon).", "r²SCAN+rVV10 single points of the free atom in our DFT code, from 2 starts of its spin, with searches for lower electronic states (1 atoms): 123 s on 8 vCPUs (AMD EPYC).", "rev-vdW-DF2 single points of the free atom in our DFT code, from 2 starts of its spin, with searches for lower electronic states (1 atoms): 105 s on 8 vCPUs (Intel Xeon).", "RPBE single points of the free atom in our DFT code, from 2 starts of its spin, with searches for lower electronic states (1 atoms): 50 s on 8 vCPUs (AMD EPYC).", "HSE06+rVV10 single points of the free atom in our DFT code, from 2 starts of its spin, with searches for lower electronic states (1 atoms): 210 s on 8 vCPUs (AMD EPYC).", "HSE06+rVV10 single point in our DFT code, started from r²SCAN+rVV10's, with searches for lower electronic states (71 atoms): 20 s on one H200.", "r²SCAN+rVV10 relaxation of the solid metal in our DFT code (2 atoms): 12 s on 8 vCPUs (AMD EPYC)."]}